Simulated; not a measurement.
{"formula": "K2H2Po", "space_group": "C2/c", "property": "orbital make-up of the electronic states", "method": {"name": "r²SCAN+rVV10, with Löwdin's projections of the states", "program": "our DFT code", "known_error": "In our tests on 61 crystals, our DFT code and VASP agreed within 0.05 eV on a centre and 1 point on a share nine times in ten, but another choice of orbitals often changes a share by 10 to 60% of itself, and typically moves a centre by 0.1 eV, or by 0.3 for an early metal's d and 0.7 for a metal's p."}, "notes": ["Our DFT code projects the states on free atoms' orbitals, made orthogonal by Löwdin's method, and our own script averages over energy, so counts and shares are approximate.", "A shell's centre is the mean energy of the middle 80% of its filled states, over all its element's atoms, and its marks are the means around their 10% and 90% points. Its count includes its share of the bonds, so a formally empty shell has one too.", "Energies are from the valence-band top, and states are counted down to −12 eV, or −17 for K 3p and Po 6p. A shell may have gaps between its marks, so its centre is a mean and needn't be a level. Weight in a distant band can pull a mark far out, and the centre too.", "The shares of the highest filled and the lowest empty state are means over any states that are degenerate with them. Those within 0.3 eV can differ, since a flatter band nearby can outweigh that state.", "These states are calculated without spin–orbit coupling, which would split Po 6p.", "The remaining notes are on the crystal's structure and ground state.", "Nearly all the compounds of Po from which the hull is built are copies of like elements' compounds, so a missing competing phase is likelier than usual.", "Without spin–orbit coupling, the gap in r²SCAN+rVV10 of a compound of Pb, Bi or Po can be far wider than the real one, as it is in PbTe and Bi₂Te₃.", "With spin–orbit coupling a gap in r²SCAN+rVV10 is usually too narrow, so it needn't be nearer the real one than the gap without."], "caution": "Some of these results are doubtful; see the notes after them.", "structure": {"cell": {"a": 10.311, "b": 5.829, "c": 10.137, "beta": 110.58}, "sites": [["K", "8f", 0.1273, 0.2341, 0.1272], ["H", "8f", 0.223, 0.2942, 0.4822], ["Po", "4e", 0, 0.7302, 0.25]], "relaxed_in": "r²SCAN+rVV10", "starting_structure": "a guess, made by putting other elements into another crystal's structure, with its cell estimated from like compounds, by learned potentials and a fit to DFT's volumes"}, "values": {"filled_shells": {"K 3p": {"electrons_per_atom": 6.0, "centre_eV": -13.66, "lower_mark_eV": -13.7, "upper_mark_eV": -13.6}, "H 1s": {"electrons_per_atom": 1.0, "centre_eV": -6.82, "lower_mark_eV": -6.8, "upper_mark_eV": -6.8}, "Po 6p": {"electrons_per_atom": 5.3, "centre_eV": -0.23, "lower_mark_eV": -0.6, "upper_mark_eV": 0.0}}, "shares_within_0.3_eV_of_the_valence_band_top_percent": {"Po 6p": 94, "H 1s": 1, "the rest": 5}, "shares_within_0.3_eV_of_the_conduction_band_bottom_percent": {"H 1s": 14, "Po 6p": 3, "the rest": 82}, "shares_of_the_highest_filled_state_percent": {"Po 6p": 97, "the rest": 3}, "shares_of_the_lowest_empty_state_percent": {"H 1s": 13, "the rest": 87}}, "ground_state": {"method": "r²SCAN+rVV10", "program": "our DFT code", "energy_above_hull_meV_per_atom": 0, "magnetic_order": "none"}, "notes_on_the_results": {"notes": ["The highest energy at which K 3p holds most of the states is −13.55 eV, and the next band begins 2.75 eV above that.", "The rest of the states lies in shells that aren't named, such as most elements' outer s, or in no orbital, as between the atoms. At the conduction-band bottom it is so large that the named shells are a poor description. Most metals' empty p shells aren't projected on, so their neighbours' counts and shares take in part of that weight."]}, "run_times": {"this_property": ["Our DFT code, r²SCAN+rVV10 single point with density of states (10 atoms, 6×6×6 k-mesh, 12×12×12 k-mesh for the density of states): 64 s on 16 vCPUs (Intel Xeon)."]}}